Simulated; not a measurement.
{"formula": "CaFeSi2O6", "space_group": "C2/c", "property": "electronic permittivity and Born charges", "method": {"name": "HSE06 perturbation theory, with the ions held, on the structure from r²SCAN+U (U = 2.5 eV on Fe), in its magnetic order", "program": "dft", "known_error": "In our tests of HSE06 on 15 magnetic insulators, beside four in which it gave no value or didn't finish, the electronic permittivity was typically 6% from the measured one, and no crystal's mean error was much over 10%, except in two compounds of Eu, whose values were 20 and 51% too high."}, "notes": ["The indices and the reflectance, at normal incidence, hold well below the gap and above the vibrations, and the polarisability is by Clausius and Mossotti's relation. A single permittivity is a mean over directions, and the single index and the reflectance follow from the mean electronic permittivity. The principal indices are listed lowest first, and the birefringence is their spread.", "Tensors have x along a and y in the plane of a and b, and a Born tensor is that of the atom at its site's listed position, with a row for each direction of the field. An element's sites are numbered in the structure's order.", "The structure's stability wasn't tested in HSE06.", "The remaining notes are on the crystal's structure and ground state.", "In our tests on oxides, the gap in r²SCAN with a U missed measured ones by 0.5 eV on average, and was about as often too wide as too narrow.", "r²SCAN+U can choose the wrong magnetic order, or give one to a crystal that really has none."], "structure": {"cell": {"a": 9.848, "b": 9.034, "c": 5.256, "beta": 104.67}, "sites": [["Ca", "4e", 0, 0.1999, 0.25], ["Fe", "4e", 0, 0.5912, 0.25], ["Si", "8f", 0.2117, 0.0926, 0.7658], ["O", "8f", 0.1199, 0.4085, 0.1546], ["O", "8f", 0.1359, 0.2461, 0.6751], ["O", "8f", 0.1499, 0.0197, 0.006]], "relaxed_in": "r²SCAN+U (U = 2.5 eV on Fe)", "starting_structure": "a measured one from the Crystallography Open Database"}, "values": {"electronic_permittivity": 3.0, "refractive_index": 1.73, "principal_refractive_indices": [1.721, 1.728, 1.75], "birefringence": 0.029, "reflectance_below_the_gap": 0.072, "electronic_polarisability_Å3_per_formula_unit": 10.8, "electronic_permittivity_tensor": [[2.99, 0, 0.04], [0, 2.99, 0], [0.04, 0, 3.04]], "born_charges_e": [{"site": "Ca", "mean": 2.45, "tensor": [[2.34, 0, 0.09], [0, 2.45, 0], [0.13, 0, 2.57]]}, {"site": "Fe", "mean": 2.31, "tensor": [[2.36, 0, 0.04], [0, 2.45, 0], [0.04, 0, 2.12]]}, {"site": "Si", "mean": 3.27, "tensor": [[3.25, -0.29, 0.06], [-0.03, 3.16, -0.18], [0.07, -0.07, 3.41]]}, {"site": "O1", "mean": -1.87, "tensor": [[-2.23, 0.14, -0.22], [0.06, -1.67, -0.02], [-0.25, -0.07, -1.71]]}, {"site": "O2", "mean": -1.87, "tensor": [[-1.79, 0.59, -0.16], [0.54, -2.12, 0.15], [-0.15, 0.05, -1.7]]}, {"site": "O3", "mean": -1.92, "tensor": [[-1.57, -0.19, 0.25], [-0.15, -1.82, 0.6], [0.24, 0.67, -2.35]]}]}, "measured": ["Measured: refractive index 1.73 (hedenbergite (clinopyroxene), at 589 nm, anisotropic crystal).", "Measured: size of the birefringence 0.025 (hedenbergite, single crystal, at 589 nm, natural mineral, gamma minus alpha).", "Measured: size of the birefringence 0.027 (hedenbergite, at 589 nm)."], "ground_state": {"method": "r²SCAN+U", "program": "dft", "energy_above_hull_meV_per_atom": 0, "magnetic_order": "antiferromagnetic"}, "run_times": {"this_property": ["HSE06 single point (40 atoms, 6 k-points, spin-polarised): 4.8 min on 16 vCPUs (AMD EPYC).", "HSE06 DFPT permittivity and Born charges with their ground state (40 atoms, 6 k-points, spin-polarised): 15 min on 32 vCPUs (AMD EPYC).", "Together these used 9.4 vCPU-hours."]}}